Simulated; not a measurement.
{"formula": "Na3SbSe3", "space_group": "P2_13", "property": "refractive index and optical absorption", "method": {"name": "r²SCAN+rVV10 by independent particles, moved to HSE06's gap, without excitons, local fields, phonons or spin–orbit coupling", "program": "dft", "known_error": "In our tests on 54 crystals with direct gaps over 1.2 eV, it missed the refractive index measured below the gap by 3% on average, while Abbe numbers were about a quarter too high, and absorption near the edge was often only half the measured."}, "notes": ["If p, d or f levels of Sb form a band edge, spin–orbit coupling mixes them, which can brighten a weak or forbidden transition, though not one that parity forbids.", "The onsets share the error of HSE06's gap. In our tests on 150 semiconductors to which it gave 1 to 4 eV, HSE06 missed the measured gap by 0.3 eV on average, and was up to about 1 eV too narrow in ionic ones.", "Coordinates of k are in the reciprocal axes of the conventional cell.", "The remaining notes are on the crystal's structure and ground state.", "The gap in r²SCAN+rVV10 is typically 20 to 30% too narrow, by our tests."], "caution": "Some of these results are doubtful; see the notes after them.", "structure": {"cell": {"a": 8.923}, "sites": [["Na", "4a", 0.0822, 0.0822, 0.0822], ["Na", "4a", 0.3137, 0.3137, 0.3137], ["Na", "4a", 0.8231, 0.8231, 0.8231], ["Sb", "4a", 0.5364, 0.5364, 0.5364], ["Se", "12b", 0.0015, 0.7396, 0.1138]], "relaxed_in": "r²SCAN+rVV10", "starting_structure": "a calculated one from the Materials Project"}, "values": {"refractive_index_at_long_wavelengths": 2.46, "electronic_permittivity": 6.05, "refractive_index_at_589_nm": 2.76, "abbe_number": 4.3, "onset_of_direct_absorption_at_1_per_μm_eV": 2.79, "onset_above_band_gap_eV": 0.07, "onset_of_direct_absorption_at_10_per_μm_eV": 2.8, "direct_absorption_at_589_nm_per_μm": 0, "efficiency_of_an_ideal_solar_cell_0.5_μm_thick_by_direct_absorption_percent": 7.1}, "ground_state": {"method": "r²SCAN+rVV10", "program": "dft", "energy_above_hull_meV_per_atom": 0, "magnetic_order": "none"}, "notes_on_the_results": {"notes": ["Every transition is moved up by 0.40 eV, which makes the least direct gap 2.79 eV, as in HSE06. The band gap in HSE06 is 2.71 eV, and without phonons nothing is absorbed between the two.", "The transition across r²SCAN+rVV10's least direct gap, at a point near k = (0.29, 0.24, 0.26), is weak: its Kane energy 2|p|²/m is 0.31 eV, as a mean over polarisations. The first transition at that point whose mean Kane energy is 1 eV or more lies 0.30 eV higher. But absorption is strong just above that gap, so the transition across the least direct gap doesn't describe the edge.", "Up to 10 eV, the mean ε₂, smoothed by 0.1 eV, has peaks of 7.9 at 3.3 eV, 7.0 at 6.0 eV and 7.5 at 7.3 eV.", "Sunlight (AM1.5G) offers 3.9 mA/cm² above the band gap of 2.71 eV, of which a film 500 nm thick on a mirror, with no reflection at its front, absorbs 3.2 by direct transitions. With only the radiative loss of a perfect absorber with that gap, a film's efficiency would be 7.1%.", "Spin–orbit coupling, which is left out, narrows the least direct gap by 0.12 eV, and may move the onsets by as much. The Abbe number would be lower, with the edge so near to blue light."]}, "run_times": {"this_property": ["HSE06 single point with band energies (28 atoms, 3×3×3 k-mesh, bands at 6 k-points): 79 s on 32 vCPUs (AMD EPYC).", "r²SCAN+rVV10 single point with independent-particle optics (28 atoms, 32 k-points, 309 bands, k·p interpolation between the k-points): 97 s on 4 vCPUs (AMD EPYC).", "r²SCAN+rVV10 single point with independent-particle optics (28 atoms, 32 k-points, 1 k-point for the optics, 49 empty bands): 96 s on 4 vCPUs (AMD EPYC).", "Together these used 55 vCPU-minutes."]}}